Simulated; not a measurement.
{"material": "amorphous Al₆₁P₂₅Si₁₄ oxide", "family": "silicate glasses and oxynitrides", "design": {"base": "Al", "second": "Si", "second_percent": 14, "third": "P", "third_percent": 25, "fourth": null, "fourth_percent": 0, "nitrogen": 0}, "nominal_atomic_percent": {"Al": 21.63, "O": 64.54, "P": 8.87, "Si": 4.96}, "method": "One cell of this glass, which learned potentials quenched from the melt and DFT then relaxed. One cell's values scatter about the glass's. Springs kept the hot anions from pairing. So fast a quench leaves more disorder than a real glass has, and the composition may really crystallise or unmix. VASP then calculated the cells in r²SCAN+rVV10 at one k-point, without spin. A cell counts as relaxed if no force is over 0.15 eV/Å. A learned potential proposes how the ions follow a strain or a field, and directions in which it slides are pinned. That can leave one cell's modulus a fifth too high. The moduli are Voigt's averages, an upper bound. Neighbours are counted within 1.32 times the cation's usual distance to its three nearest anions, and their means are over the cations. The mean bond length averages each kind of bond's median. The formation energy is from the elements' crystals and molecules, whose runs had their own cutoff and k-meshes, with no correction. The electrons' responses are plain r²SCAN's. The spectrum is of independent electrons on a finer mesh, with the empty bands raised by HSE06's shift. Tauc's line is fitted where α is 30,000 to 200,000 per cm, and no gap is given where it ends well below the cells' lowest transitions. The index is at 633 nm, from ε∞ in a finite field, with that spectrum's dispersion.", "check_against_measurements": {"summary": "Against measurements on dense films and bulk glasses of oxides and oxynitrides, this method's mean error, and its root-mean-square error in a change, were: density 1% low and 5% (45 cases); Young's modulus 18% low and 21% (29 cases); index 1% high and 3% (34 cases); dielectric constant κ 3% low and 37% (76 cases); Tauc gap 13% low and 23% (31 cases, and 1 with no value). Over amorphous materials of all sorts, they were 1% high and 2% for 50 bond lengths, and 1% high and 13% for 53 coordination numbers. No formation energy or thermal conductivity was compared.", "properties": {"density": {"bar": "met", "least_change_taken_as_resolved": "12%"}, "Young's modulus": {"bar": "missed, with an error in a change of 21% (23% among films), against a bar of 11% and 64% for predicting no change", "least_change_taken_as_resolved": "26%"}, "refractive index": {"bar": "missed, with an error in a change of 4.1% among films, against a bar of 3.5% and 19% for predicting no change", "least_change_taken_as_resolved": "7%"}, "dielectric constant κ": {"bar": "missed, with an error in a change of 37% (45% among films), against a bar of 15% and 90% for predicting no change", "least_change_taken_as_resolved": "45%"}, "Tauc gap": {"bar": "missed, with an error in a change of 23%, against a bar of 9% and 39% for predicting no change", "least_change_taken_as_resolved": "26%"}, "mean bond length": {"bar": "missed, with an error in a change of 2.7% among films, against a bar of 2% and 22% for predicting no change", "least_change_taken_as_resolved": "4%"}, "mean coordination number": {"bar": "missed, with an error in a change of 13% (15% among films), against a bar of 10% and 69% for predicting no change", "least_change_taken_as_resolved": "17%"}}}, "atoms_in_the_cell": {"Al": 23, "O": 67, "P": 9, "Si": 5}, "density_g_per_cm3": 2.886, "youngs_modulus_gpa": 121.11, "mean_coordination": 4.378, "mean_bond_length_angstrom": 1.725, "formation_energy_ev_per_atom": -2.973, "static_dielectric_constant": 6.318, "refractive_index": 1.594, "tauc_gap_ev": 6.608, "bulk_modulus_gpa": 91.743, "shear_modulus_gpa": 47.309, "electronic_dielectric_constant": 2.51, "hse06_gap_between_levels_at_gamma_ev": 5.976, "failures": [], "structure_from_the_learned_potential": {"cubic_cell_side_angstrom": 10.663, "positions_angstrom": {"Al": [[8.773, 0.926, 9.471], [10.383, 6.505, 9.829], [6.37, 3.861, 4.615], [3.842, 0.597, 0.932], [8.075, 5.996, 8.205], [2.714, 0.408, 7.056], [3.811, 10.165, 4.096], [0.237, 9.061, 1.014], [0.833, 7.41, 3.43], [1.3, 0.273, 9.943], [0.829, 9.986, 5.06], [3.306, 8.498, 1.892], [7.919, 4.843, 0.52], [5.34, 2.153, 6.968], [2.88, 8.768, 9.428], [1.628, 4.702, 4.524], [9.179, 5.157, 3.396], [6.782, 0.86, 4.438], [8.926, 8.316, 3.673], [5.853, 9.107, 0.204], [2.465, 3.047, 0.624], [5.199, 7.208, 7.463], [3.921, 6.783, 4.322]], "O": [[5.175, 7.65, 5.68], [3.152, 6.703, 1.411], [2.498, 3.257, 4.116], [4.061, 1.335, 4.224], [8.392, 0.381, 7.738], [0.418, 0.224, 1.023], [1.267, 9.118, 10.233], [8.521, 2.628, 9.036], [6.624, 10.057, 1.477], [0.769, 0.431, 3.741], [7.438, 7.707, 2.764], [9.707, 7.831, 0.395], [4.517, 0.584, 7.283], [7.868, 8.482, 5.076], [7.852, 4.488, 4.148], [3.489, 10.309, 2.349], [8.372, 0.545, 5.182], [5.8, 4.864, 5.927], [3.579, 8.383, 3.715], [9.712, 1.891, 2.545], [0.278, 3.779, 8.178], [2.341, 10.262, 8.53], [2.564, 10.155, 5.536], [3.918, 9.418, 0.162], [10.418, 10.376, 6.41], [0.654, 6.161, 8.321], [5.976, 10.213, 9.443], [0.08, 4.2, 3.539], [6.956, 1.444, 2.796], [7.928, 1.268, 0.441], [7.128, 4.472, 8.103], [5.708, 10.038, 4.513], [0.11, 8.488, 4.599], [9.324, 5.432, 7.035], [9.089, 9.908, 9.978], [0.016, 1.257, 9.088], [6.101, 2.28, 8.511], [9.816, 6.76, 3.226], [0.993, 6.069, 0.303], [6.806, 3.715, 10.458], [6.322, 2.225, 5.491], [1.741, 1.828, 7.134], [7.29, 8.125, 10.358], [3.0, 4.611, 0.01], [6.404, 9.575, 6.894], [0.835, 3.214, 1.094], [4.267, 5.733, 7.697], [4.05, 3.349, 6.84], [5.355, 6.314, 3.362], [9.812, 2.061, 6.605], [6.771, 5.783, 1.405], [4.955, 3.565, 3.571], [9.218, 7.679, 8.745], [8.87, 5.525, 9.869], [9.55, 9.663, 2.507], [2.052, 6.256, 3.83], [3.477, 5.362, 5.405], [5.414, 1.392, 0.794], [0.895, 4.941, 6.084], [9.129, 4.337, 1.727], [2.94, 6.984, 9.652], [6.796, 7.07, 7.908], [3.4, 2.388, 2.013], [5.332, 7.868, 1.447], [2.627, 1.412, 10.53], [1.414, 8.425, 2.13], [4.329, 8.645, 8.157]], "P": [[2.535, 6.087, 0.171], [8.7, 8.451, 9.973], [9.185, 0.618, 6.476], [4.397, 4.797, 6.513], [3.745, 2.643, 3.509], [0.108, 5.12, 7.361], [6.764, 0.903, 1.347], [6.25, 6.921, 2.271], [7.142, 3.285, 9.026]], "Si": [[0.334, 2.213, 7.754], [10.412, 0.43, 2.521], [10.362, 3.314, 2.166], [5.351, 9.966, 8.026], [6.368, 8.803, 5.467]]}}, "structure_relaxed_by_dft": {"cubic_cell_side_angstrom": 10.671, "positions_angstrom": {"Al": [[8.779, 0.928, 9.477], [10.389, 6.511, 9.842], [6.371, 3.859, 4.605], [3.837, 0.615, 0.954], [8.082, 6.014, 8.221], [2.719, 0.406, 7.062], [3.809, 10.17, 4.105], [0.243, 9.063, 1.012], [0.837, 7.416, 3.428], [1.304, 0.271, 9.945], [0.829, 9.991, 5.063], [3.322, 8.5, 1.897], [7.92, 4.848, 0.53], [5.344, 2.153, 6.969], [2.884, 8.774, 9.437], [1.634, 4.708, 4.537], [9.188, 5.165, 3.398], [6.79, 0.858, 4.443], [8.934, 8.317, 3.67], [5.851, 9.109, 0.203], [2.469, 3.05, 0.624], [5.192, 7.209, 7.48], [3.92, 6.784, 4.327]], "O": [[5.171, 7.654, 5.694], [3.161, 6.706, 1.406], [2.499, 3.267, 4.102], [4.048, 1.334, 4.23], [8.401, 0.378, 7.747], [0.419, 0.22, 1.018], [1.264, 9.119, 10.232], [8.53, 2.629, 9.038], [6.638, 10.054, 1.473], [0.77, 0.429, 3.742], [7.448, 7.693, 2.759], [9.713, 7.84, 0.392], [4.518, 0.586, 7.29], [7.866, 8.492, 5.065], [7.842, 4.508, 4.133], [3.494, 10.315, 2.357], [8.371, 0.547, 5.199], [5.799, 4.862, 5.918], [3.582, 8.386, 3.725], [9.715, 1.891, 2.543], [0.28, 3.787, 8.174], [2.352, 10.275, 8.541], [2.564, 10.162, 5.544], [3.919, 9.42, 0.168], [10.419, 10.381, 6.405], [0.656, 6.168, 8.334], [5.978, 10.221, 9.453], [0.078, 4.205, 3.553], [6.973, 1.424, 2.796], [7.933, 1.26, 0.436], [7.146, 4.483, 8.114], [5.704, 10.048, 4.525], [0.107, 8.496, 4.592], [9.335, 5.448, 7.053], [9.091, 9.914, 9.978], [0.017, 1.258, 9.093], [6.117, 2.293, 8.505], [9.828, 6.765, 3.219], [1.001, 6.087, 0.298], [6.82, 3.713, 10.461], [6.317, 2.227, 5.485], [1.746, 1.828, 7.132], [7.296, 8.138, 10.371], [2.995, 4.617, 0.009], [6.408, 9.583, 6.901], [0.845, 3.224, 1.112], [4.269, 5.729, 7.691], [4.057, 3.351, 6.843], [5.358, 6.321, 3.365], [9.818, 2.058, 6.611], [6.758, 5.79, 1.394], [4.954, 3.554, 3.567], [9.214, 7.679, 8.757], [8.876, 5.528, 9.885], [9.551, 9.669, 2.505], [2.052, 6.259, 3.829], [3.473, 5.358, 5.405], [5.425, 1.383, 0.805], [0.892, 4.962, 6.092], [9.134, 4.342, 1.732], [2.95, 6.987, 9.654], [6.791, 7.077, 7.923], [3.404, 2.375, 2.011], [5.332, 7.882, 1.46], [2.624, 1.412, 10.541], [1.423, 8.427, 2.125], [4.33, 8.653, 8.167]], "P": [[2.542, 6.094, 0.167], [8.702, 8.46, 9.981], [9.19, 0.617, 6.485], [4.401, 4.797, 6.507], [3.742, 2.638, 3.508], [0.111, 5.131, 7.37], [6.776, 0.892, 1.348], [6.25, 6.923, 2.273], [7.157, 3.292, 9.028]], "Si": [[0.338, 2.217, 7.758], [10.42, 0.43, 2.518], [10.37, 3.318, 2.177], [5.353, 9.975, 8.033], [6.367, 8.806, 5.474]]}}, "run_times": ["melt and quench on the learned potential PET-MAD-S 1.6 (with VASP's single points, to correct its pressure), 6 runs (99 to 104 atoms): 5,764 to 6,288 s each on 4 vCPUs (AMD EPYC).", "r²SCAN+rVV10 relaxation in VASP, 6 runs (99 to 104 atoms): 191 to 401 s each on 16 vCPUs (AMD EPYC, Intel Xeon).", "r²SCAN response to a field in VASP, 4 runs (99 to 104 atoms): 977 to 1,366 s each on 16 vCPUs (AMD EPYC).", "r²SCAN+rVV10 force constants in VASP, 4 runs (99 to 104 atoms): 395 to 667 s each on 16 vCPUs (AMD EPYC, Intel Xeon).", "r²SCAN+rVV10 elastic constants in VASP, 6 runs (99 to 104 atoms): 562 to 1,128 s each on 16 vCPUs (AMD EPYC, Intel Xeon).", "HSE06 levels in VASP, 4 runs (99 to 104 atoms): 111 to 160 s each on 16 vCPUs (AMD EPYC, Intel Xeon).", "r²SCAN optical spectrum in VASP, 4 runs (99 to 104 atoms): 382 to 543 s each on 16 vCPUs (AMD EPYC, Intel Xeon)."]}